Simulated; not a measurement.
{"formula": "Sn0.486Sr0.514Te", "space_group": "Fm-3m", "property": "random alloy", "of": {"alloy": "Sn1-xSrxTe", "x": 0.514}, "method": {"name": "r²SCAN+rVV10 on a special quasirandom cell of 70 atoms, at 0 K and without the entropy of mixing; the gap is HSE06's without spin–orbit coupling, self-consistent on one k-point, plus what a dense mesh adds in the end members, and with degenerate band edges averaged", "program": "The DFT code, and icet 4.0 for the arrangement", "known_error": "In our tests on seven alloys with a gap and no moments, whose interaction parameters were between 0 and 0.25 eV, those lay 0.03 eV from measured or fitted values on average, usually above."}, "notes": ["The distances are means over each shared site's 6 nearest atoms.", "Our list of phases has no other structure of this formula, so none was compared."], "structure": {"cell": {"a": 6.529}, "sites": [[{"Sn": 0.486, "Sr": 0.514}, "4a", 0, 0, 0], ["Te", "4b", 0.5, 0.5, 0.5]], "relaxed_in": "r²SCAN+rVV10", "starting_structure": "one between the relaxed SnTe and SrTe, both begun in the structure of SnTe, which is a measured one from the Crystallography Open Database"}, "values": {"band_gap_eV": null, "end_members_gaps_in_this_structure_eV": {"SnTe": 0.17, "SrTe": 2.44}, "mixing_energy_meV_per_atom": 40.1, "interaction_parameter_eV_per_shared_site": 0.321, "formation_energy_eV_per_atom": -1.147, "density_g_per_cm3": 5.5, "volume_Å3_per_atom": 34.79, "volume_above_vegards_law_percent": 1.2, "mean_nearest_neighbour_distances_Å": {"Sn–Te": 3.23, "Sr–Te": 3.3}}, "ground_state": {"method": "r²SCAN+rVV10", "program": "dft", "energy_above_hull_meV_per_atom": 40}, "notes_on_the_results": {"notes": ["Its gap in HSE06 has no value. Taken as they stand, this cell's levels give 1.79 eV, but that is 0.4 eV above the line between the end members' gaps, and so small a cell probably lacks the clusters that would narrow it.", "The structure is the supercell's average, in SnTe's symmetry, and the atoms lie up to 0.16 Å from its sites. A learned potential took the relaxation's first steps, and DFT finished it.", "The formation energy is relative to grey Sn, fcc Sr (ferromagnetic in r²SCAN+rVV10, unlike the real metal; the moments lower it by about 8 meV per atom) and trigonal Te."]}, "run_times": {"this_property": ["r²SCAN+rVV10 single point, 6 runs (2 atoms): from 3 s (9×9×9 k-mesh) to 8 s (280 k-points) on 4 vCPUs, summing to 29 s.", "r²SCAN+rVV10 relaxation, 5 runs (2 atoms): from 4 s (5×5×5 k-mesh, 4 steps) to 8 s (7×7×7 k-mesh, 4 steps) on 4 vCPUs, summing to 29 s.", "r²SCAN+rVV10 relaxation (70 atoms, 2×2×2 k-mesh, 6 steps): 35 min on 16 vCPUs (Intel Xeon).", "r²SCAN+rVV10 single point with band energies, 8 runs (2 atoms): from 2 s (7×7×7 k-mesh, bands at 11 k-points) to 21 s (7×7×7 k-mesh, bands at 377 k-points) on 4 vCPUs, summing to 49 s.", "r²SCAN+rVV10 single point with band energies (70 atoms, 1 k-point, bands at 19 k-points): 16 min on 16 vCPUs (AMD EPYC).", "r²SCAN+rVV10 single point with density of states (2 atoms, 13×13×13 k-mesh): 4 s on 4 vCPUs (Intel Xeon).", "r²SCAN+rVV10+SOC single point with density of states (2 atoms, 13×13×13 k-mesh): 10 s on 16 vCPUs (Intel Xeon).", "r²SCAN+rVV10+SOC single point with band energies, 3 runs (2 atoms): from 12 s (35 k-points, bands at 4 k-points) to 14 s (13×13×13 k-mesh, bands at 9 k-points) on 4 vCPUs, summing to 38 s.", "r²SCAN+rVV10+SOC single point with band energies, 2 runs: 34 s (2 atoms, 13×13×13 k-mesh, with a search for the band edges over many further k-points) and 47 min (70 atoms, 1 k-point, bands at 1 k-point) on 16 vCPUs.", "The learned potential PET-MAD, first guess at the structure, which DFT may not use (2 atoms): 9 s on 4 vCPUs (Intel Xeon).", "The learned potential PET-MAD, relaxations of the shaken end members, with the choice of their supercell (70 atoms): 29 s on 4 vCPUs (AMD EPYC).", "HSE06 single point with band energies, 4 runs (2 atoms, bands at 4 k-points): from 12 s (5×5×5 k-mesh) to 22 s (35 k-points) on 16 vCPUs, summing to 66 s.", "icet and the learned potential PET-MAD, search for a special quasirandom structure, and its relaxation to start DFT from (70 atoms): 27 s on 4 vCPUs (AMD EPYC).", "HSE06 single point with unfolded bands (70 atoms, 1 k-point, bands at 3 k-points): 21 min on 32 vCPUs (AMD EPYC).", "Together these used 38 vCPU-hours.", "Of these, the runs added for a random alloy's supercell (methods run: r²SCAN+rVV10, a learned potential, HSE06, r²SCAN+rVV10+SOC) used 38 vCPU-hours.", "A calculation may also rest on runs that weren't added for it.", "Its runs, timed or not, include those on its pure end members."]}}